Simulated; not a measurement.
{"formula": "ZrAs2Te", "space_group": "Pm", "property": "effective masses", "method": {"name": "r²SCAN+rVV10 without spin–orbit coupling or phonons, as the bare bands' conductivity masses, averaged over each edge's carriers at 300 K", "program": "The DFT code and BoltzTraP2 26.3.1", "known_error": "Our tests don't cover masses that fail their checks, or that are from a gap under 0.1 eV."}, "caution": "Some of these results are doubtful; see the notes after them.", "values": {"electron_mass_mₑ": null, "hole_mass_mₑ": null}, "structure": {"cell": {"a": 3.793, "b": 3.712, "c": 7.194, "beta": 91.5}, "sites": [["Zr", "1a", 0, 0, 0], ["As", "1a", 0.4665, 0, 0.7117], ["As", "1b", 1.0334, 0.5, 0.6812], ["Te", "1b", 0.5021, 0.5, 0.1863]], "relaxed_in": "r²SCAN+rVV10", "starting_structure": "a calculated one from the Alexandria database"}, "ground_state": {"method": "r²SCAN+rVV10", "program": "dft", "energy_above_hull_meV_per_atom": 100, "magnetic_order": "none"}, "notes_on_the_results": {"notes": ["Carrier masses, by BoltzTraP2 on the DFT code's bands in r²SCAN+rVV10 without spin–orbit coupling, whose gap is 0.06 eV. They are averaged over the carriers in all of a band edge's valleys at 300 K, with one relaxation time. Below, k is in the reciprocal axes of the conventional cell. The figures in these notes are only a guide, and aren't given as values.", "Electrons, whose edge lies at the zone-boundary point k = (0, 0.5, 0.5): 0.23 mₑ along b, 0.46 at 19° from a and 1.03 at 19° from the normal to the ab plane, with a harmonic mean of 0.40. Within the layers the mass runs from 0.23 mₑ along b to 0.49 along a, with a harmonic mean of 0.31. Their density-of-states mass, with all bands and valleys, is 0.47 mₑ. At the edge's own wavevector, the next band lies 1.82 eV higher. Among the states within 0.1 eV of the edge, that vertical distance falls to about 1.57 eV.", "Holes, whose edge lies at a point near k = (0.22, 0.16, −0.04): 0.11 mₑ along b, 0.14 along a and 2.23 along c, with a harmonic mean of 0.18. Within the layers the mass runs from 0.11 mₑ along b to 0.14 along a, with a harmonic mean of 0.13. Their density-of-states mass, with all bands and valleys, is 1.40 mₑ. At the edge's own wavevector, the next band lies 0.66 eV lower. Among the states within 0.1 eV of the edge, that vertical distance falls to about 0.44 eV.", "With a gap under 0.1 eV the masses are unsure, since a slight error in the levels could close it, or change a light mass greatly.", "The remaining notes are on the crystal's structure and ground state.", "In r²SCAN+rVV10, a gap as narrow as this crystal's is often half the real one, or less."]}, "run_times": {"this_property": ["r²SCAN+rVV10 single point with band energies, 6 runs (4 atoms, 216 k-points): from 10 s (bands at 1 k-point) to 20 s (bands at 320 k-points) on 4 vCPUs (AMD EPYC), summing to 1.8 min.", "BoltzTraP2, band interpolation and Boltzmann transport (4 atoms, 3 bands, 674 irreducible k-points): 18 s on 4 vCPUs (AMD EPYC).", "Together these used 8.2 vCPU-minutes."]}}